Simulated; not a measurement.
{"material": "amorphous SiO₂/largely crystalline HfO₂ with an oxide layer of 75% Nb and 25% Ac", "family": "dipole layers between amorphous silica and largely crystalline hafnia", "design": {"dopant": "Ac", "codopant": "Nb", "share": 75}, "added_cations_1e14_per_cm2": {"Ac": 1.81, "Nb": 5.44}, "method": "Learned potentials made this structure. NEP89 quenched the two films, and PET-MAD relaxed them, and then, with every mass set to 25 u, melted the middle of the stack at 5000 K, held it at 3200 K for 4.5 ps, cooled it to 1400 K in 9 ps and then to 100 K, and relaxed it. r²SCAN in our DFT code at 500 eV (PAW, Γ point, dipole correction) then relaxed it for up to 12 steps, towards 0.12 eV/Å. Atoms tagged 0 stayed where the potentials put them, and those tagged 2 moved as one body. The undoped stacks' and crystalline oxides' values were calculated beforehand in our DFT code, with the same PAW files. A threshold shift is the vacuum step of a blank, which is the same stack with a layer of HfO₂, less this stack's.", "check_against_measurements": {"summary": "This method missed its check against measured shifts twice. At first, against the stack with no layer, only three of La, Al, Y, Mg and Sc had the right sign, where four were asked. The blank was brought in after that, and Ti, Ta, Sr and three lanthanides were tried, the last with Y standing in for them in the melt. Differences between layers were then 0.32 V off (root mean square), where 0.25 was allowed and predicting no change gives 0.44. Against the blank, ten of the 11 shifts were too negative, and two of the three measured as positive weren't reproduced. The most negative shift was about twice the largest reported for it, and for the four new elements with negative measured shifts, differences were no better than predicting none. So the check supports a large change's direction, and not its size. Most measured doses are unknown, and two values are inferred from abstracts. The other elements, and the gap, thickness and energy, are unchecked.", "properties": {"threshold shift": {"bar": "missed, with differences between layers 0.32 V off, where 0.25 was allowed and predicting no change gives 0.44, and two of three measured positive shifts not reproduced", "least_change_taken_as_resolved": "0.75 V"}}}, "limits": "There is no silicon channel, gate metal or fixed charge, and the layer was put at the interface by hand. The potentials have no explicit long-range electrostatics. PET-MAD's energies favour large dipoles more than r²SCAN's do, so it probably exaggerates differences between layers. The slab's free faces can set its gap. The melt's height is fixed by an assumed volume for each oxide, which the added thickness mostly repeats.", "zero_of_the_shifts": "The blank only adds HfO₂ to HfO₂, which should shift nothing, yet its vacuum step lies 0.26 ± 0.05 V from that of the stack with no layer, for an unknown cause. So the zero of these shifts is unsure by about that much, and those from the blank were mostly more negative than the measured ones. This layer's mean shift is negative from the blank and positive from the stack with no layer, so the calculation doesn't show which way it moves a threshold.", "cells": 128, "threshold_shift_V": {"mean": -0.181, "standard_error": 0.074}, "added_thickness_angstrom": {"mean": 3.356, "standard_error": 0.024}, "slab_gap_r2SCAN_plus_HSE06_opening_eV": {"mean": 4.223, "standard_error": 0.041}, "energy_per_cation_from_crystalline_oxide_eV": {"mean": -0.333, "standard_error": 0.032}, "single_cells_shifts_V": [0.18, -0.7, -0.19, -0.4, -0.84, 1.26, -0.65, 0.13, -0.57, -1.35, -1.22, -0.45, 0.49, -3.07, 0.35, -0.26, -1.02, -1.18, 0.82, -0.93, 0.07, 0.78, 0.16, 0.54, -0.02, 0.95, -0.03, 0.1, 0.11, 0.34, -0.45, -0.73, -0.32, 0.34, 0.13, 0.3, -0.23, -0.85, -1.04, -0.7, -0.51, -0.33, -1.19, 0.0, -2.92, 0.8, 0.97, -1.08, 1.64, -0.46, -0.33, 0.44, 1.05, -0.31, -0.01, -0.53, -1.12, -0.25, 2.29, -0.68, 0.45, 1.34, 0.83, -0.16, -0.69, 1.54, 0.57, -0.99, -0.17, -0.14, -0.68, 0.75, 2.02, 0.41, -0.51, -0.38, -1.82, -0.45, -0.65, -0.46, 0.73, 0.2, -0.31, -0.41, -0.13, -0.6, 0.59, 0.08, 0.7, -0.64, -0.43, -0.84, 1.85, -0.24, 0.67, -0.15, -1.52, -0.39, -0.42, 0.09, -0.51, -0.1, -0.52, -0.29, -1.07, 0.22, -1.02, -0.74, 0.43, -0.22, 1.27, -1.02, -1.15, 0.42, 0.53, -0.73, -0.52, -0.02, -0.25, -1.33, -0.23, -1.49, -0.94, 0.6, 0.18, -0.11, -1.45, -0.03], "report": "Means over 128 cells, each ± its standard error. Learned potentials melted, quenched and relaxed them, and r²SCAN relaxed their middles further.\nThreshold shift from the blank: −0.18 ± 0.07 V. Single cells scatter by 0.84 V, with quartiles of −0.68, −0.24 and +0.34 V.\nThat is a dipole of −0.07 ± 0.03 D for each added cation, counted positive where the hafnia's side is positive.\nFrom the stack with no layer, the shift would be +0.08 ± 0.08 V. The check against measurements didn't settle which zero is better. The two zeros give opposite signs here.\nFormal ionic charges on the same atoms, with no electronic screening, would give +0.38 ± 0.37 V from the blank.\nIn 4 of the cells, HSE06 at fixed atoms moves the shift by −0.00 ± 0.01 V. That isn't included.\nNo measured shift was compared for Ac.\nNo measured shift was compared for Nb.\nAc: effective coordination number 5.9, with Ac–O bonds of 2.54 Å. Of its oxygens, 30% also bind Si and 47% Hf. Its depths have a standard deviation of 1.8 Å.\nNb: effective coordination number 4.7, with Nb–O bonds of 1.92 Å. Of its oxygens, 21% also bind Si and 56% Hf. Its depths have a standard deviation of 1.8 Å.\nAgainst the stack with no layer, Si–O–Si bridges change by −0.2 ± 0.2 a cell, and oxygens on just one Si by +0.5 ± 0.4. Against the blank, whose HfO₂ itself opens about two bridges, they change by +1.8 ± 0.2 and −3.6 ± 0.3.\nThickness added to the stack with no layer: +3.36 ± 0.02 Å. The melt was held 3.25 Å taller, by an assumed 44.8 Å³ for each added cation with its oxygen, so this thickness mostly repeats an input.\nGap of the whole slab: 4.22 ± 0.04 eV, against 5.09 in the blank. It is r²SCAN's mean of 3.09 eV, plus the 1.13 eV that HSE06 adds in 4 of the cells.\nIn r²SCAN the highest filled state lies 95% on O, with 32% in the two unmelted outer layers. In r²SCAN the lowest empty state lies 61% on Nb, 33% on O, with 3% in the two unmelted outer layers. A state's shares are as our DFT code divides it among the atoms, and another division would give other shares.\nEnergy to take in a cation from Ac₂O₃ (space group 164, relaxed in r²SCAN in VASP) and Nb₂O₅ (space group 15, relaxed in r²SCAN in VASP): −0.33 ± 0.03 eV. It includes what the fast quench leaves in the glass.\nr²SCAN's root mean square force on the melted atoms was 0.27 eV/Å before it relaxed them. The largest force left in a cell has a median of 0.10 eV/Å, and is at most 1.73.", "run_times": ["melt and quench of 2 cells with the learned potential PET-MAD, 64 runs (170 atoms): 3,037 to 6,193 s each on 4 vCPUs (AMD EPYC, Intel Xeon).", "r²SCAN relaxation in our DFT code, 128 runs (170 atoms): 350 to 2,711 s each on 16 vCPUs (AMD EPYC, Intel Xeon).", "HSE06 single point in our DFT code, 4 runs (170 atoms): 1,071 to 3,193 s each on 16 vCPUs (AMD EPYC, Intel Xeon)."]}